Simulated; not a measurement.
{"formula": "Cr4OF11", "space_group": "P1", "property": "spontaneous polarisation and its reversal", "method": {"name": "r²SCAN+U (U = 1 eV on Cr), by the Berry phase along a path from a relaxed non-polar structure, at 0 K", "program": "The DFT code, with our own scripts for that structure, the path, the branch and the barrier", "known_error": "In our tests on 22 ferroelectric phases, the polarisation at 0 K was typically 28% from the one measured at finite temperature and usually too high, by half or more in all five with barriers under 5 meV per atom. At worst it was 6.6 times the measured one in SrBi₂Ta₂O₉ and 3.5 times in Sn₂P₂S₆, or 1.9 and 2.3 times other published values, which we took up only after seeing those misses. No measurement tests the barrier or the field."}, "notes": ["The polarisation by this route is the change from the reference, a non-polar structure halfway to the reversed crystal, on the one branch that the Berry phase follows over 7 points of a path from there to the crystal, which are interpolated and not relaxed. It is the charge that this route carries, and one that moves other atoms, or turns whole molecules, can give another size or the opposite sign.", "The components add as vectors along the cell's oblique axes, and so aren't projections.", "The shifts of the crystal's sites run from the reference to the crystal, and are measured from the mean of the F atoms.", "The reference is the top of the path. Another route could be easier.", "References were sought only in the crystal's primitive cell. An antipolar order that needs a larger cell wasn't tried, and could lie far lower, even below the crystal.", "The remaining notes are on the crystal's structure and ground state.", "In our tests on five chlorides and bromides, the gap in r²SCAN with a U was up to 1.5 eV too narrow. We have tested no fluoride, whose gap may be several eV too narrow.", "r²SCAN+U can choose the wrong magnetic order, or give one to a crystal that really has none."], "caution": "Some of these results are doubtful; see the notes after them.", "structure": {"cell": {"a": 4.883, "b": 5.219, "c": 7.2, "alpha": 84.87, "beta": 90.08, "gamma": 89.17}, "sites": [["Cr", "1a", 0, 0, 0], ["Cr", "1a", 0.0088, 0.9868, 0.5024], ["Cr", "1a", 0.5084, 0.4866, 0.5024], ["Cr", "1a", 0.5254, 0.4747, 0.0004], ["O", "1a", 0.8239, 0.2988, 0.9364], ["F", "1a", 0.1407, 0.9884, 0.752], ["F", "1a", 0.1892, 0.3053, 0.437], ["F", "1a", 0.2029, 0.6772, 0.0607], ["F", "1a", 0.3241, 0.1704, 0.0697], ["F", "1a", 0.329, 0.8067, 0.4337], ["F", "1a", 0.3792, 0.4891, 0.7527], ["F", "1a", 0.6419, 0.4821, 0.2527], ["F", "1a", 0.6882, 0.1665, 0.5719], ["F", "1a", 0.698, 0.7987, 0.9368], ["F", "1a", 0.8278, 0.6684, 0.5668], ["F", "1a", 0.8755, 0.9841, 0.2521]], "relaxed_in": "r²SCAN+U (U = 1 eV on Cr)", "starting_structure": "a calculated one from the Alexandria database"}, "values": {"spontaneous_polarisation_μC_per_cm2": null, "switching_barrier_upper_bound_meV_per_atom": 58.2, "polar_well_depth_upper_bound_meV_per_atom": null, "ideal_switching_field_upper_bound_MV_per_cm": null, "polarisation_by_this_route_μC_per_cm2": 0.4, "its_components_along_the_axes_μC_per_cm2": {"a": -0.1, "b": -0.2, "c": 0.3}, "quanta_between_branches_μC_per_cm2": {"a": 42.8, "b": 45.8, "c": 63.1}, "shifts_along_the_polarisation_Å": {"Cr1": -0.08, "Cr2": -0.05, "Cr3": -0.05, "Cr4": -0.07, "O": -0.68, "F1": -0.3, "F2": -0.45, "F3": 0.51, "F4": 0.36, "F5": -0.73, "F6": 0.18, "F7": -0.28, "F8": 0.63, "F9": -0.45, "F10": 0.34, "F11": 0.2}, "reference_band_gap_eV": 0.45, "reference_energy_above_the_crystal_meV_per_atom": null, "reference_structure": {"space_group": "Cmmm", "cell": {"a": 7.52, "b": 7.618, "c": 7.615}, "sites": [["Cr", "4g", 0.2396, 0, 0], ["Cr", "4h", 0.2502, 0, 0.5], ["O", "2a", 0, 0, 0], ["F", "2b", 0.5, 0, 0], ["F", "2c", 0.5, 0, 0.5], ["F", "2d", 0, 0, 0.5], ["F", "4e", 0.25, 0.25, 0], ["F", "4f", 0.25, 0.25, 0.5], ["F", "8o", 0.2532, 0, 0.2494]]}}, "ground_state": {"method": "r²SCAN+U", "program": "dft", "energy_above_hull_meV_per_atom": 30, "magnetic_order": "ferromagnetic", "kind_of_order_is_decided_in_this_method": false}, "notes_on_the_results": {"notes": ["Those differ slightly, which adds to the error of any difference between the runs, and can by itself fail a check.", "The polarisation is given as this route's and not as the crystal's, since the route carries so little charge for its barrier that a field is unlikely to drive it.", "Relaxed with its symmetry held, the reference came out 58.2 meV per atom above the crystal. It is given with its own axes, origin and order of sites.", "No switching field is given, since the polarisation is under 1 μC/cm².", "The path has a gap at every point that was calculated.", "Another reference, in space group P-1, lies 68.1 meV per atom above the crystal. It gives no polarisation, since the electrons' state and its Berry phase couldn't be followed smoothly to it.", "Another reference, in space group P-1, lies 168 meV per atom above the crystal. It gives no polarisation, since the electrons' state and its Berry phase couldn't be followed smoothly to it.", "Another reference, in space group P-1, lies 169 meV per atom above the crystal. It gives no polarisation, since the electrons' state and its Berry phase couldn't be followed smoothly to it.", "With a U this crystal's electrons have several states, which weren't searched again in the reference. That could therefore lie lower, so its energy, the well's depth and the field aren't given as values. Where a reference slides back into the crystal, it is relaxed again from a symmetric filling of the orbitals, which can leave it tens of meV per atom too high.", "The remaining notes are on the crystal's structure and ground state.", "The magnetic order is undecided, since the runs disagree on how the lowest states rank."]}, "run_times": {"this_property": ["r²SCAN+U relaxation, 14 runs (16 atoms, spin-polarised): from 19 s (90 k-points, 2 steps) to 3.3 min (96 k-points, 15 steps) on 16 vCPUs (AMD EPYC), summing to 13 min.", "r²SCAN+U single point, 6 runs (16 atoms, spin-polarised): from 26 s (210 k-points) to 59 s (240 k-points) on 16 vCPUs (AMD EPYC), summing to 4.1 min.", "r²SCAN+U single point with band energies, 8 runs (16 atoms, spin-polarised): from 45 s (240 k-points, bands at 58 k-points) to 2.7 min (192 k-points, bands at 285 k-points) on 16 vCPUs, summing to 11 min.", "r²SCAN+U single point with Berry-phase polarisation, 23 runs (16 atoms, spin-polarised): from 58 s (120 k-points) to 3.1 min (144 k-points) on 16 vCPUs, summing to 39 min.", "r²SCAN+U single point with Berry-phase polarisation, 21 runs (16 atoms, spin-polarised): from 19 s (120 k-points) to 80 s (144 k-points) on 16 vCPUs, summing to 14 min.", "Together these used 22 vCPU-hours."]}}